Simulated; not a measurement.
{"formula": "Pd2AlBi", "space_group": "P4/mmm", "property": "band gap", "method": {"name": "HSE06, without phonons or spin–orbit coupling, but for the values that name the coupling", "program": "dft", "known_error": "In our tests HSE06 closed several narrow gaps, of up to 0.3 eV, and an optical one of 0.75 eV. A zero can also be false where the real crystal has a lower symmetry."}, "structure": {"cell": {"a": 3.145, "c": 7.249}, "sites": [["Pd", "2g", 0, 0, 0.1926], ["Al", "1c", 0.5, 0.5, 0], ["Bi", "1d", 0.5, 0.5, 0.5]], "relaxed_in": "r²SCAN", "starting_structure": "a calculated one from the Alexandria database"}, "values": {"band_gap_eV": 0.0, "band_gap_with_spin_orbit_eV": 0.0}, "ground_state": {"method": "r²SCAN", "program": "dft", "energy_above_hull_meV_per_atom": 123, "band_gap_eV": 0.0, "band_gap_with_spin_orbit_eV": 0.0, "magnetic_order": "none"}, "notes_on_the_results": {"notes": ["When HSE06 is made self-consistent with spin–orbit coupling, there is still no gap."]}, "run_times": {"this_property": ["HSE06 single point with band energies (4 atoms, 216 k-points, bands at 6 k-points): 11 s on 16 vCPUs (AMD EPYC).", "r²SCAN+SOC single point with band energies (4 atoms, 384 k-points, with a search for the band edges over many further k-points): 5 s on 16 vCPUs (AMD EPYC).", "HSE06+SOC single point with band energies (4 atoms, 216 k-points, bands at 1 k-point): 32 s on 16 vCPUs (AMD EPYC).", "Together these used 13 vCPU-minutes."]}}